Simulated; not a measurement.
{"formula": "CuI", "space_group": "P6_3mc", "property": "Seebeck coefficient against doping and temperature", "of": {"carriers": "holes"}, "method": {"name": "Boltzmann equation at a constant relaxation time, on r²SCAN's bands with spin–orbit coupling and without rVV10", "program": "The DFT code and BoltzTraP2 26.3.1", "known_error": "In our only tests with gaps over 1 eV in r²SCAN, on three oxides and TiCoSb, whose gaps reach 2.2 eV, it fell short of all 14 measured coefficients, typically by a third."}, "notes": ["BoltzTraP2 interpolated the bands from 74 k-points that symmetry leaves distinct, and misses further points near the edges by about 2 meV.", "Each mass is that of one parabolic band with as many holes and the same conductivity or Seebeck coefficient.", "The values without an axis are for grains of all orientations side by side.", "While one sign of carrier conducts, the coefficient depends on how the relaxation time changes with energy, and not on its length. The second set of values has scattering in proportion to the density of states, which in doped crystals missed measurements by more, nearly always falling short, and sometimes had the wrong sign.", "Doping only moves the Fermi level in the static crystal's bands, which is crude at 10²¹ per cm³. Phonon drag and polarons are left out, and whether the crystal can be so doped or so heated isn't calculated.", "The remaining notes are on the crystal's structure and ground state.", "r²SCAN binds monovalent Cu in halides too weakly against divalent Cu and the metal, by 0.3 to 0.5 eV for each Cu atom in our tests against measurement. So it makes the real CuCl, CuBr and CuI unstable, and halides with less Cu too stable.", "r²SCAN+rVV10 puts Cu's and Ag's filled d levels too high, so such a compound's gap is typically 1 to 2 eV too narrow, and can close.", "With spin–orbit coupling a gap in r²SCAN+rVV10 is usually too narrow, so it needn't be nearer the real one than the gap without."], "caution": "Some of these results are doubtful; see the notes after them.", "structure": {"cell": {"a": 4.212, "c": 6.958}, "sites": [["Cu", "2b", "1/3", "2/3", 0], ["I", "2b", "1/3", "2/3", 0.3711]], "relaxed_in": "r²SCAN+rVV10", "starting_structure": "a calculated one from the Materials Project"}, "values": {"net_doping_per_cm3": [1e+18, 1e+19, 1e+20, 1e+21], "seebeck_coefficient_microvolt_per_K": {"300 K": [482, 292, 139, 40], "600 K": [603, 406, 221, 81], "900 K": [668, 470, 278, 120]}, "seebeck_coefficient_with_scattering_by_density_of_states_microvolt_per_K": {"300 K": [384, 199, 80, 16], "600 K": [514, 320, 150, 34], "900 K": [584, 387, 201, 56]}, "seebeck_coefficient_by_axis_microvolt_per_K": {"a": {"300 K": [469, 280, 133, 39], "600 K": [594, 398, 216, 80], "900 K": [662, 465, 274, 119]}, "c": {"300 K": [523, 330, 153, 43], "600 K": [622, 424, 232, 85], "900 K": [678, 481, 286, 122]}}, "conductivity_over_relaxation_time_1e18_per_ohm_m_s": {"300 K": [0.033, 0.32, 3.0, 25], "600 K": [0.029, 0.29, 2.8, 24], "900 K": [0.027, 0.27, 2.7, 23]}, "conductivity_over_relaxation_time_by_axis_1e18_per_ohm_m_s": {"a": {"300 K": [0.038, 0.36, 3.1, 25], "600 K": [0.031, 0.3, 2.9, 24], "900 K": [0.027, 0.27, 2.7, 23]}, "c": {"300 K": [0.024, 0.25, 2.8, 26], "600 K": [0.027, 0.27, 2.8, 26], "900 K": [0.027, 0.27, 2.7, 25]}}, "undoped_seebeck_coefficient_microvolt_per_K": {"900 K": -620}, "undoped_seebeck_coefficient_with_scattering_by_density_of_states_microvolt_per_K": {"900 K": -919}, "undoped_seebeck_coefficient_by_axis_microvolt_per_K": {"a": {"900 K": -594}, "c": {"900 K": -663}}, "undoped_conductivity_over_relaxation_time_1e18_per_ohm_m_s": {"900 K": 0.00018}, "undoped_conductivity_over_relaxation_time_by_axis_1e18_per_ohm_m_s": {"a": {"900 K": 0.00017}, "c": {"900 K": 0.00019}}, "undoped_carriers_of_each_sign_per_cm3": {"900 K": 1100000000000000.0}, "fermi_level_below_the_valence_band_top_eV": {"300 K": [-0.07, -0.01, 0.08, 0.29], "600 K": [-0.22, -0.1, 0.04, 0.27], "900 K": [-0.39, -0.21, -0.02, 0.25]}, "conductivity_mass_in_electron_masses": {"300 K": [0.85, 0.87, 0.95, 1.1], "600 K": [0.96, 0.96, 0.99, 1.2], "900 K": [1.0, 1.0, 1.1, 1.2]}, "seebeck_mass_in_electron_masses": {"300 K": [0.92, 0.96, 1.2, 1.4], "600 K": [1.2, 1.2, 1.2, 1.4], "900 K": [1.3, 1.3, 1.3, 1.5]}, "highest_power_factor_over_relaxation_time_1e10_W_per_m_K2_s": {"300 K": 6.0, "600 K": 17, "900 K": 34}, "doping_at_that_power_factor_per_cm3": {"300 K": 2e+20, "600 K": 4e+20, "900 K": 1e+21}, "seebeck_coefficient_at_that_power_factor_microvolt_per_K": {"300 K": 111, "600 K": 127, "900 K": 120}, "gap_of_these_bands_eV": 1.63}, "ground_state": {"method": "r²SCAN+rVV10", "program": "dft", "energy_above_hull_meV_per_atom": 28, "magnetic_order": "none"}, "notes_on_the_results": {"notes": ["The bands have a gap of 1.63 eV, against a gap of 1.78 eV without spin–orbit coupling.", "Within 0.3 eV of their top, the valence bands have maxima at Γ (one valley) and at Γ (one valley, 0.06 eV lower).", "The undoped values hang on the gap, and the coefficient above all on the assumption that electrons and holes have the same relaxation time. At 900 K they hold only for a perfect crystal, since a real one's defects can outnumber so few carriers. At 900 K the coefficient can be tens of μV/K off, since the sums count no state over 18 kT from the Fermi level. At 300 and 600 K the gap is too wide for the sums to give them.", "The highest power factor is sought among the dopings of 10¹⁷ to 10²¹ per cm³ that give the coefficient the carriers' own sign, and leave the Fermi level within 0.5 eV of the gap. At 900 K it is still rising at one of those limits.", "The remaining notes are on the crystal's structure and ground state.", "Another structure of this formula, one from the Materials Project in space group P3m1, lies 14 meV per atom below the crystal."]}, "run_times": {"this_property": ["r²SCAN single point, 2 runs (4 atoms): 5 s (144 k-points) and 8 s (486 k-points) on 4 vCPUs (AMD EPYC).", "r²SCAN single point with band energies, 2 runs (4 atoms, 144 k-points): 7 s (bands at 3 k-points) and 10 s (bands at 64 k-points) on 4 vCPUs (AMD EPYC).", "r²SCAN+SOC single point with band energies, 3 runs (4 atoms, 144 k-points): from 27 s (bands at 13 k-points) to 31 s (bands at 37 k-points) on 4 vCPUs (Intel Xeon), summing to 86 s.", "BoltzTraP2, band interpolation and Boltzmann transport (4 atoms, 14 bands, 74 irreducible k-points): 6 s on 4 vCPUs (AMD EPYC).", "BoltzTraP2, band interpolation and search for valleys (4 atoms, 14 bands, 74 irreducible k-points): 4 s on 4 vCPUs (AMD EPYC).", "Together these used 8.4 vCPU-minutes."]}}